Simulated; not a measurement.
{"formula": "AgAuI6", "space_group": "P-1", "property": "electric field gradients and quadrupole couplings", "method": {"name": "r²SCAN+rVV10", "program": "our DFT code", "known_error": "These runs use's own PAW data, which differ from the ground state's."}, "notes": ["The gradients are for atoms at rest. Vzz is the tensor's principal value of largest size. A coupling is the size of eQVzz/h, for the isotope's tabulated quadrupole moment Q (Stone, IAEA, INDC(NDS)-0833, 2021). A site's number counts its element's sites in the structure's order.", "Spin–orbit coupling is left out, which can move the gradients at and beside Au and I. In our tests it moved some heavy elements' by next to nothing, and Bi's in Bi₂Se₃ by over half.", "The remaining notes are on the crystal's structure and ground state.", "r²SCAN+rVV10 puts Cu's and Ag's filled d levels too high, so such a compound's gap is typically 1 to 2 eV too narrow, and can close."], "structure": {"cell": {"a": 4.405, "b": 7.37, "c": 10.091, "alpha": 91.3, "beta": 98.68, "gamma": 93.09}, "sites": [["Ag", "1a", 0, 0, 0], ["Au", "1e", 0.5, 0.5, 0], ["I", "2i", 0.0625, 0.3296, 0.8216], ["I", "2i", 0.3957, 0.1214, 0.587], ["I", "2i", 0.4712, 0.79, 0.8459]], "relaxed_in": "r²SCAN+rVV10", "starting_structure": "a guess, made by putting other elements into another crystal's structure, and relaxing or resizing it with learned potentials"}, "values": {"sites": {"Ag": {"Vzz_1e21_V_per_m2": -5.14, "asymmetry": 0.33}, "Au": {"Vzz_1e21_V_per_m2": 8.14, "asymmetry": 0.42, "Vzz_axis": "at 88° to its shortest bond (to I)", "isotope": "197Au", "quadrupole_coupling_size_MHz": 108, "highest_NQR_line_MHz": 55.4}, "I1": {"Vzz_1e21_V_per_m2": 69.2, "asymmetry": 0.35, "isotope": "127I", "quadrupole_coupling_size_MHz": 1151, "highest_NQR_line_MHz": 338}, "I2": {"Vzz_1e21_V_per_m2": 120, "asymmetry": 0.06, "isotope": "127I", "quadrupole_coupling_size_MHz": 1991, "highest_NQR_line_MHz": 597}, "I3": {"Vzz_1e21_V_per_m2": 73.9, "asymmetry": 0.12, "isotope": "127I", "quadrupole_coupling_size_MHz": 1229, "highest_NQR_line_MHz": 368}}}, "ground_state": {"method": "r²SCAN+rVV10", "program": "our DFT code", "energy_above_hull_meV_per_atom": 36, "magnetic_order": "none"}, "repeats": [{"of": "a calculation of field gradients", "report": ["Electric field gradients at Au, by VASP in r²SCAN+rVV10, for the crystal at rest. Vzz is the tensor's principal value of largest size, in 10²¹ V/m², and η its asymmetry. C_Q is the size of eQVzz/h, for ¹⁹⁷Au, which has spin 3/2 and Q = +547 mb. Every atom is held where it was in our DFT code's calculation of the field gradients.", "Au: Vzz = +21.8 at 89° to its shortest bond (to I) and η = 0.14, so ¹⁹⁷Au has C_Q = 289 MHz and its NQR line at 145 MHz.", "Vzz at other sites: Ag −4.84, I1 +66.2, I2 +114, I3 +70.7.", "Spin–orbit coupling is left out, which can move the gradients at and beside Au and I.", "The number of sites follows from the structure, which the repeat holds, so it isn't checked.", "In our repeats of about 150 crystals, VASP's gradients of over 10²¹ V/m² at Os to Hg differed in size from those of our DFT code by a median 19%, and were the larger four times in five."]}], "notes_on_the_results": {"notes": ["By Löwdin's projections in our DFT code, Au's d orbitals hold 9.53 electrons, and dxy + dx²−y² − (dxz + dyz)/2 − dz² is −0.36, with z along the axis of Vzz. These counts move charge from anions to cations, so they compare only between sites with like neighbours, and to about 0.03 electron. A positive imbalance makes Vzz more positive, but uneven p orbitals, which aren't counted, often outweigh it.", "The gradient at Au is less sure than the known error says. Those of linear gold(I) were 11 to 38% too small, and those of square-planar gold(III) up to 1.9 mm/s off, most of all where the measured one is near zero."]}, "run_times": {"this_property": ["Our DFT code, r²SCAN+rVV10 single point with electric field gradients (8 atoms, 126 k-points): 28 s on 4 vCPUs (Intel Xeon).", "Our DFT code, r²SCAN+rVV10 single point (8 atoms, 126 k-points): 16 s on 16 vCPUs (Intel Xeon).", "Together these used 6.1 vCPU-minutes."]}}